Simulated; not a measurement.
{"formula": "Ag2CuCl6", "space_group": "P2_1/c", "property": "orbital make-up of the electronic states", "method": {"name": "r²SCAN+U+rVV10 (U = 3 eV on Cu), with Löwdin's projections of the states", "program": "our DFT code", "known_error": "In our tests on eleven compounds of Cr to Ni, VASP's U, which acts on other orbitals than our DFT code's, gave the d states 1 to 9 points more of the valence edge, in one made the lowest empty state another band's, and moved the d states' centre up by up to 0.4 eV and the anion's p down by up to 0.6 in the five where those were compared, while another choice of orbitals often changes a share by 10 to 60% of itself."}, "notes": ["Our DFT code projects the states on free atoms' orbitals, made orthogonal by Löwdin's method, and our own script averages over energy, so counts and shares are approximate.", "A shell's centre is the mean energy of the middle 80% of its filled states, over all its element's atoms, and its marks are the means around their 10% and 90% points. Its count includes its share of the bonds, so a formally empty shell has one too.", "Energies are from the Fermi level, and states are counted down to −12 eV, or −17 for Cl 3p. A shell may have gaps between its marks, so its centre is a mean and needn't be a level. Weight in a distant band can pull a mark far out, and the centre too.", "The U lowers the filled states of the shell that it acts on and raises the empty ones, so these figures depend on its size.", "Densities of states are of both spins, and are converged to about 5%, except beside narrow peaks and in dips. Those at the Fermi level are averaged over about 0.1 eV, so beside a steep edge they take in its tail.", "The rest of the states lies in shells that aren't named, such as most elements' outer s, or in no orbital, as between the atoms. Most metals' empty p shells aren't projected on, so their neighbours' counts and shares take in part of that weight.", "The remaining notes are on the crystal's structure and ground state.", "r²SCAN+U+rVV10 can choose the wrong magnetic order, or give one to a crystal that really has none."], "caution": "The crystal's structure or ground state is in some doubt; see the notes after the results.", "structure": {"cell": {"a": 6.096, "b": 6.489, "c": 11.321, "beta": 115.47}, "sites": [["Ag", "4e", 0.3261, 0.1399, 0.8292], ["Cu", "2a", 0, 0, 0], ["Cl", "4e", 0.0952, 0.1956, 0.4329], ["Cl", "4e", 0.2227, 0.6754, 0.4153], ["Cl", "4e", 0.4206, 0.0378, 0.2563]], "relaxed_in": "r²SCAN+U+rVV10 (U = 3 eV on Cu)", "starting_structure": "a calculated one from the Alexandria database"}, "values": {"filled_shells": {"Ag 4d": {"electrons_per_atom": 9.5, "centre_eV": -3.48, "lower_mark_eV": -5.1, "upper_mark_eV": -1.5}, "Cu 3d": {"electrons_per_atom": 9.3, "centre_eV": -3.85, "lower_mark_eV": -5.5, "upper_mark_eV": -2.1}, "Cl 3p": {"electrons_per_atom": 5.5, "centre_eV": -2.64, "lower_mark_eV": -5.1, "upper_mark_eV": -0.9}}, "states_at_the_fermi_level_per_eV_per_atom": 0.054, "mean_states_per_eV_per_atom_in_ranges_from_the_fermi_level": {"−1.5 to 0 eV": 0.87, "−0.3 to 0 eV": 0.22, "0 to 0.3 eV": 0.19, "0 to 1.5 eV": 0.22}, "shares_at_the_fermi_level_percent": {"Cl 3p": 64, "Ag 4d": 31, "Cu 3d": 1, "the rest": 3}, "states_at_the_fermi_level_per_eV_per_atom_of_its_element": {"Ag 4d": 0.076, "Cu 3d": 0.003, "Cl 3p": 0.052}}, "ground_state": {"method": "r²SCAN+U+rVV10", "program": "our DFT code", "energy_above_hull_meV_per_atom": 1, "magnetic_order": "ferromagnetic", "kind_of_order_is_decided_in_this_method": false}, "notes_on_the_results": {"notes": ["Within 1.5 eV of the Fermi level the density of states, per eV and atom and averaged over about 0.1 eV, is highest (1.68) at −1.10 eV. It stays above half of that from −1.93 to −0.88 eV, which reaches beyond those 1.5 eV. Within 1.5 eV of the Fermi level it is lowest (0.000) at the upper end of that range.", "The remaining notes are on the crystal's structure and ground state.", "The magnetic order is undecided, since the lowest states are too close to rank with confidence.", "The electrons with a U may settle in several states, and this is the lowest that a search found in this cell.", "The crystal comes out as a metal with its U, which suits insulators: a U favours moments, and an order of charges or orbitals that would open a gap can be missed."]}, "run_times": {"this_property": ["Our DFT code, r²SCAN+U+rVV10 single point with density of states (18 atoms, 144 k-points, 770-point k-mesh for the density of states, spin-polarised): 7.2 min on 16 vCPUs (Intel Xeon)."]}}